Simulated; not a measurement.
{"formula": "Cs2InSn2Br7", "space_group": "I4/mmm", "property": "spin–orbit splittings at the band edges", "method": {"name": "r²SCAN with spin–orbit coupling", "program": "dft", "known_error": "In our tests on 11 semiconductors with no atom heavier than tellurium, r²SCAN's split-off energies were typically 5% under the measured ones (in Carrier and Wei, arXiv:cond-mat/0403409), while its gaps are usually too narrow, and its spin splittings have had only one test against measurement (Sakano et al., arXiv:1205.3005)."}, "notes": ["The bands, and so the gap, were made self-consistent with spin–orbit coupling, with no atom moved.", "The crystal has an inversion, which with time reversal keeps every level twofold, so no band's spins are split.", "Coordinates of k are in the reciprocal axes of the conventional cell.", "The remaining notes are on the crystal's structure and ground state.", "The gap of a halide in r²SCAN+rVV10 is typically 25 to 35% too narrow, by our tests.", "With spin–orbit coupling a gap in r²SCAN+rVV10 is usually too narrow, so it needn't be nearer the real one than the gap without."], "values": {"r²SCAN_gap_without_the_coupling_eV": 1.16, "r²SCAN_gap_with_the_coupling_eV": 0.95, "valence_top_at": "zone-boundary point k = (0.5, 0.5, 0)", "conduction_bottom_at": "zone-boundary point k = (0.5, 0.5, 0)", "valence_spin_splitting_meV": 0, "valence_spin_splitting_coefficient_α_eV_Å": 0, "conduction_spin_splitting_meV": 0, "conduction_spin_splitting_coefficient_α_eV_Å": 0}, "structure": {"cell": {"a": 5.728, "c": 28.979}, "sites": [["Cs", "4e", 0, 0, 0.1777], ["In", "2a", 0, 0, 0], ["Sn", "4e", 0, 0, 0.4005], ["Br", "2b", 0, 0, 0.5], ["Br", "4e", 0, 0, 0.2998], ["Br", "8g", 0, 0.5, 0.091]], "relaxed_in": "r²SCAN+rVV10", "starting_structure": "a calculated one from the Alexandria database"}, "ground_state": {"method": "r²SCAN+rVV10", "program": "dft", "energy_above_hull_meV_per_atom": 108, "magnetic_order": "none"}, "notes_on_the_results": {"notes": ["Without the coupling, neither edge is a threefold level that lies clear of the other bands, so no split-off energy is given."]}, "run_times": {"this_property": ["r²SCAN single point, 2 runs (12 atoms): 9 s (25 k-points) and 16 s (100 k-points) on 4 vCPUs (Intel Xeon).", "r²SCAN single point with band energies, 3 runs (12 atoms, 25 k-points): from 13 s (bands at 8 k-points) to 23 s (bands at 26 k-points) on 4 vCPUs (Intel Xeon), summing to 53 s.", "r²SCAN+SOC single point with band energies (12 atoms, 25 k-points, with a search for the band edges over many further k-points): 16 s on 16 vCPUs (Intel Xeon).", "Together these used 9.5 vCPU-minutes."]}}